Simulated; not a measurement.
{"formula": "Ba8AgO2", "space_group": "C2/c", "property": "electric field gradients and quadrupole couplings", "method": {"name": "r²SCAN+rVV10", "program": "dft", "known_error": "In our tests on 74 crystals, none a known magnet or with a U, 83 quadrupole couplings lay typically 10% from the measured ones, but small ones can be far off, and in four salts with nearly degenerate d orbitals Fe's Mössbauer splittings were mostly 1.6 to 3 times too large."}, "notes": ["The gradients are for atoms at rest. Vzz is the tensor's principal value of largest size. A coupling is the size of eQVzz/h, for the isotope's tabulated quadrupole moment Q (Stone, IAEA, INDC(NDS)-0833, 2021). A site's number counts its element's sites in the structure's order.", "The gradients are those of the magnetic state, whose order, uneven filling of the orbitals or slight distortion can give a site a gradient or an asymmetry that the structure's symmetry forbids. Where it makes a site's atoms differ, the largest is given. An NQR line leaves out the hyperfine field of that order, which would split it.", "The remaining notes are on the crystal's structure and ground state.", "r²SCAN+rVV10 can give a metal moments that are too large, or that the real one lacks, and can choose the wrong order."], "caution": "Some of these results are doubtful; see the notes after them.", "values": {"sites": {"Ba1": {"Vzz_1e21_V_per_m2": -15.3, "asymmetry": 0.57, "isotope": "137Ba", "quadrupole_coupling_size_MHz": 87.5, "highest_NQR_line_MHz": 46.0}, "Ba2": {"Vzz_1e21_V_per_m2": -14.5, "asymmetry": 0.2, "isotope": "137Ba", "quadrupole_coupling_size_MHz": 82.8, "highest_NQR_line_MHz": 41.6}, "Ba3": {"Vzz_1e21_V_per_m2": -17.1, "asymmetry": 0.19, "isotope": "137Ba", "quadrupole_coupling_size_MHz": 97.7, "highest_NQR_line_MHz": 49.1}, "Ba4": {"Vzz_1e21_V_per_m2": -14.6, "asymmetry": 0.41, "isotope": "137Ba", "quadrupole_coupling_size_MHz": 83.3, "highest_NQR_line_MHz": 42.8}, "Ag": {"Vzz_1e21_V_per_m2": -1.08, "asymmetry": 0.66}, "O": {"Vzz_1e21_V_per_m2": -0.58, "asymmetry": 0.91, "Vzz_axis": "at 36° to its shortest bond (to Ba)", "isotope": "17O", "quadrupole_coupling_size_MHz": 0.357, "highest_NQR_line_MHz": 0.096}}}, "structure": {"cell": {"a": 21.65, "b": 9.412, "c": 14.663, "beta": 131.44}, "sites": [["Ba", "8f", 0.0583, 0.239, 0.1654], ["Ba", "8f", 0.0944, 0.2564, 0.6992], ["Ba", "8f", 0.1515, 0.4766, 0.5231], ["Ba", "8f", 0.1651, 0.04, 0.5385], ["Ag", "4e", 0, 0.9721, 0.25], ["O", "8f", 0.0928, 0.2543, 0.5254]], "relaxed_in": "r²SCAN+rVV10", "starting_structure": "a calculated one from the Alexandria database"}, "ground_state": {"method": "r²SCAN+rVV10", "program": "dft", "energy_above_hull_meV_per_atom": 27, "magnetic_order": "ferromagnetic", "kind_of_order_is_decided_in_this_method": false}, "notes_on_the_results": {"notes": ["By Löwdin's projections, O's p orbital along the axis of Vzz holds 1.66 electrons, and the two across it 1.66 each on average. These counts move charge from anions to cations, so they compare only between sites with like neighbours, and to about 0.03 electron. In our tests an imbalance of under 0.2 electron followed the gradient poorly.", "At Ba1, Ba2, Ba3, Ba4 and Ag, a coarser mesh of k-points may change the gradient by up to a quarter, or by 0.04 × 10²¹ V/m² where it is small.", "Where the asymmetry is near 1, Vzz's sign and axis say little."]}, "run_times": {"this_property": ["r²SCAN+rVV10 single point with electric field gradients, with its SCF unconverged, 3 runs (22 atoms, spin-polarised): from 9.8 min to 23 min (both of those: 96 k-points) on 16 vCPUs (AMD EPYC), summing to 51 min.", "r²SCAN+rVV10 single point with electric field gradients, 2 runs (22 atoms, spin-polarised): 11 min (96 k-points) and 20 min (180 k-points) on 32 vCPUs (AMD EPYC).", "r²SCAN+rVV10 single point, with its SCF unconverged (22 atoms, 96 k-points, spin-polarised): 13 min on 16 vCPUs (AMD EPYC).", "r²SCAN+rVV10 single point (22 atoms, 96 k-points, spin-polarised): 11 min on 32 vCPUs (AMD EPYC).", "Together these used 39 vCPU-hours."]}}